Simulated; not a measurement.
{"property": "migration barrier of a dopant or an impurity", "host": "SnO2", "host_structure": "rutile", "guest": "Ta", "defect": "interstitial Ta", "charge": 3, "unpaired_electrons": 0, "choice_of_charge": "A rough first look in r²SCAN tried the charges +5, +4, +3 and +2, and set aside +2, for which it had no lowest form that held its carriers. This one was taken as the lowest of the rest over part of the gap. It needn't be the stable one at a given Fermi level.", "definition": "The highest point of the lowest path that was found on which the guest can travel without end in at least one direction, counted from the defect's lowest form (a form is a relaxed local minimum), at a fixed charge and spin. As for diffusion in equilibrium, the path needn't pass through that form, though a guest that starts there has to get out of it first. The guest may take a host atom's site while that atom stays beside it (within 3.3 Å for the lowest form, unless the path has a lower one, and about 4.7 Å on the way, or 0.3 Å more in the larger cell). It leaves out the energy to form the defect, and any trapping at others.", "method": "Plane-wave PAW DFT in our DFT code, on the host's r²SCAN lattice, with the supercell fixed and all atoms free. Forms were relaxed from many starts and joined by climbing-image elastic bands, in r²SCAN at 420 eV, in 72 sites with one mean-value k-point. The search then went on from its low forms and hops in 270 sites with one mean-value k-point. In all it took 154 relaxations and 113 bands in r²SCAN. r²SCAN's barrier is from single points on the deciding structures, at 520 eV with 2×2×2 k-points. HSE06's adds to each of those the change from r²SCAN to HSE06 in the 72-site cell, where both relaxed the forms and the bands. HSE06 had no search of its own. The barrier has no spin polarisation. Single points at 420 eV, with the searches' k-points, then tested the lowest form and the highest saddle against r²SCAN's triplet and, if that lay under 2.5 eV above, against a start with opposite spins. Warnings about magnetism can come from those. A charged cell has a uniform background, and no correction, which would nearly cancel in a barrier. There is no zero-point, thermal, spin–orbit or added dispersion term.", "known_errors": "Against measured barriers of interstitials, r²SCAN missed 13 in covalent semiconductors, mostly silicon, by 0.11 eV on average (at worst 0.75 too low); 5 of H, Li and He in TiO₂, SnO₂ and In₂O₃ by 0.42 eV on average (at worst 1.15 too low); and 10 loosely measured ones, most in nitrides, by 0.43 eV on average (at worst 1.15 too low). HSE06 did about as well. None was of a halogen or in HfO₂, ZrO₂ or Al₂O₃, and a measured barrier can include trapping or be along a harder direction. The search can miss a lower form or path. A second one, with other random starts and twice the effort, moved 3 of 97 barriers by over 0.1 eV. VASP, on the same structures, came within 0.02 eV of 18 r²SCAN barriers of closed-shell defects in hosts with a gap, on average, and 0.11 at worst.", "doubts": ["Some of these results are doubtful; see the notes after them."], "migration_barrier_eV": {"r2SCAN": 1.83, "HSE06": 2.02}, "r2SCAN_barrier_is_for_travel": "within the (0 0 1) plane", "directions": {"about": "These are r²SCAN's as relaxed, and those by extent count from form A. Directions and planes are in the conventional cell, and stand for their equivalents, which together may span more dimensions than one path does. All but the lowest had a lighter search, and so are upper bounds.", "r2SCAN_barriers_by_extent_of_travel_eV": {"within the (0 0 1) plane": 1.82, "in all three dimensions": 2.3}, "if_it_never_rests_on_a_host_site": {"r2SCAN_barrier_eV": 1.48, "from_a_form_whose_r2SCAN_energy_is_eV": 0.82, "which_is": "Ta between the sites. Nearest to the guest are 4 O at 1.88 to 2.06 Å."}}, "path": {"about": "Structures and energies here are r²SCAN's as relaxed, before the final single points, and energies count from form A. A letter stands for all of a form's copies by symmetry, and a hop may be taken either way. Up to five of the lowest forms are listed, with those on the path. Other atoms than those named may lie well off their sites.", "forms": {"A": {"r2SCAN_energy_eV": 0.0, "is": "Ta on a site of Sn, with a displaced Sn atom 3.5 Å from it. Nearest to the guest are 6 O at 1.97 to 2.03 Å."}, "B": {"r2SCAN_energy_eV": 0.43, "is": "Ta on a site of Sn, with a displaced Sn atom 4.7 Å from it. Nearest to the guest are 6 O at 1.93 to 2.04 Å."}, "C": {"r2SCAN_energy_eV": 0.53, "is": "Ta on a site of Sn, with a displaced Sn atom 3.1 Å from it. Nearest to the guest are 5 O at 1.88 to 2.01 Å and 1 O at 2.25 Å."}, "D": {"r2SCAN_energy_eV": 0.82, "is": "Ta between the sites. Nearest to the guest are 4 O at 1.88 to 2.06 Å."}, "E": {"r2SCAN_energy_eV": 0.98, "is": "Ta 0.3 Å from a site of Sn, with a displaced Sn atom 3.1 Å from it. Nearest to the guest are 6 O at 1.87 to 2.22 Å."}, "F": {"r2SCAN_energy_eV": 1.02, "is": "Ta 0.3 Å from a site of Sn, with a displaced Sn atom 3.1 Å from it. Nearest to the guest are 4 O at 1.87 to 1.99 Å and 2 O at 2.22 Å."}, "G": {"r2SCAN_energy_eV": 1.06, "is": "Ta 0.5 Å from a site of Sn, with a displaced Sn atom 2.9 Å from it. Nearest to the guest are 3 O at 1.84 to 1.88 Å and 2 O at 2.18 Å."}, "H": {"r2SCAN_energy_eV": 1.2, "is": "Ta on a site of Sn, with a displaced Sn atom 3.0 Å from it. Nearest to the guest are 6 O at 1.93 to 2.10 Å."}, "I": {"r2SCAN_energy_eV": 1.62, "is": "Ta 0.8 Å from a site of Sn, with a displaced Sn atom 3.0 Å from it. Nearest to the guest are 4 O at 1.86 to 2.02 Å."}}, "hops": [{"hop": 1, "between": ["F", "C"], "largest_moves": "Sn by 1.1 Å", "r2SCAN_energies_along_it_eV": [1.02, 1.06, 0.99, 0.75, 0.53]}, {"hop": 2, "between": ["F", "E"], "largest_moves": "Sn by 0.7 Å", "r2SCAN_energies_along_it_eV": [1.02, 1.06, 1.05, 0.99, 0.98]}, {"hop": 3, "between": ["E", "H"], "largest_moves": "O by 0.8 Å", "r2SCAN_energies_along_it_eV": [0.98, 1.11, 1.46, 1.28, 1.2]}, {"hop": 4, "between": ["H", "A"], "largest_moves": "Sn by 1.6 Å and Sn by 1.1 Å", "r2SCAN_energies_along_it_eV": [1.2, 1.26, 1.27, 1.14, 0.67, 0.18, 0.0]}, {"hop": 5, "between": ["B", "C"], "largest_moves": "Sn by 2.3 Å, Sn by 1.3 Å and Sn by 1.3 Å", "r2SCAN_energies_along_it_eV": [0.43, 0.69, 1.03, 1.08, 1.06, 0.92, 0.53]}, {"hop": 6, "between": ["B", "I"], "largest_moves": "Sn by 1.5 Å, Sn by 1.1 Å and Ta by 0.7 Å", "r2SCAN_energies_along_it_eV": [0.43, 0.62, 1.04, 1.56, 1.69, 1.63]}, {"hop": 7, "between": ["G", "I"], "largest_moves": "Sn by 0.7 Å and O by 0.6 Å", "r2SCAN_energies_along_it_eV": [1.06, 1.1, 1.42, 1.7, 1.63]}, {"hop": 8, "between": ["D", "G"], "largest_moves": "Sn by 1.5 Å and Ta by 1.3 Å", "r2SCAN_energies_along_it_eV": [0.82, 1.26, 1.28, 1.46, 1.82, 1.24, 1.06], "is_the_highest": true}, {"hop": 9, "between": ["D", "D"], "largest_moves": "Ta by 1.2 Å", "r2SCAN_energies_along_it_eV": [0.82, 1.02, 1.63, 1.77, 1.39, 0.82]}], "a_sequence_of_hops_that_repeats": [1, 2, 3, 4, 4, 3, 2, 1, 5, 6, 7, 8, 9, 8, 7, 6, 5], "at_the_highest_saddle": "Nearest to the guest are 4 O at 1.83 to 1.94 Å."}, "r2SCAN_as_relaxed_by_sites_in_the_supercell_eV": {"72": 1.99, "270": 1.82, "72, for the larger cell's form and saddle": 1.99}, "structures": {"about": "The cells are the host's r²SCAN ones. The atoms are those within 4.5 Å of the guest, in Å from it, as r²SCAN relaxed them. The saddle needn't lie beside the lowest form.", "space_group": "P4_2/mnm (136)", "conventional_cell_ang": [[4.76, 0.0, 0.0], [0.0, 4.76, 0.0], [0.0, 0.0, 3.2]], "supercell_ang": [[14.28, 0.0, 0.0], [0.0, 14.28, 0.0], [0.0, 0.0, 16.002]], "lowest_form": ["Ta 0.00 0.00 0.00", "O -1.04 -1.00 1.33", "O 1.04 1.00 1.33", "O -0.91 -0.90 -1.52", "O 0.91 0.90 -1.52", "O -1.41 1.45 0.10", "O 1.42 -1.45 0.10", "Sn 0.00 0.00 -3.18", "Sn 1.28 0.28 3.26", "Sn -1.28 -0.28 3.26", "Sn -2.37 2.38 -1.55", "Sn 2.37 -2.38 -1.55", "O -3.36 -1.54 0.05", "O -1.48 -3.39 -0.01", "O 1.48 3.39 -0.01", "O 3.37 1.54 0.04", "O -1.44 1.45 -3.13", "O 1.44 -1.45 -3.13", "Sn -2.40 -2.40 -1.57", "Sn 2.41 2.40 -1.57", "Sn -2.43 -2.57 1.56", "Sn 2.43 2.57 1.56", "Sn -2.47 2.52 1.64", "Sn 2.47 -2.52 1.64", "O -1.58 1.66 3.27", "O 1.58 -1.66 3.27", "O -3.80 0.90 -1.52", "O 3.80 -0.90 -1.52", "O -0.92 3.83 -1.53", "O 0.92 -3.83 -1.53", "O -3.79 0.91 1.67", "O 3.79 -0.92 1.67", "O -0.92 3.86 1.65", "O 0.92 -3.86 1.65"], "highest_saddle": ["Ta 0.00 0.00 0.00", "O 1.82 -0.11 0.00", "O -0.71 0.42 -1.67", "O -0.71 0.42 1.67", "O -0.95 -1.69 0.00", "O -2.96 -0.11 0.00", "O -1.43 2.61 0.00", "O 1.23 2.36 1.53", "O 1.23 2.36 -1.53", "Sn -2.33 -1.06 -1.72", "Sn -2.33 -1.06 1.72", "O 1.20 -2.39 1.56", "O 1.21 -2.39 -1.56", "Sn 0.36 3.37 0.00", "Sn 2.83 -1.09 1.67", "Sn 2.83 -1.09 -1.67", "Sn 0.39 -3.49 0.00", "Sn 0.35 1.42 3.22", "Sn 0.35 1.42 -3.22", "O 1.78 -0.07 3.14", "O 1.78 -0.07 -3.14", "O -1.20 -1.93 3.17", "O -1.19 -1.93 -3.17", "O 3.63 -1.97 0.00", "O -1.17 2.81 3.15", "O -1.17 2.81 -3.15", "O 4.17 0.42 1.59", "O 4.17 0.42 -1.60", "O -3.07 -0.08 -3.28", "O -3.07 -0.08 3.28"]}, "notes_on_the_results": {"doubts": ["At the lowest form or the saddle a carrier is only weakly bound, and spreads over much of the supercell."]}, "warnings_in_any_run_including_those_set_aside": {"cutoff_below_recommended": "The cutoff of 420 eV is below the recommended 500 eV.", "changed_orbitals": "An atom's p, d or f electrons moved to other orbitals or atoms between two SCF runs.", "lost_moment": "An atom or the cell lost its initial magnetic moment.", "neb_end_point": "The first end point is at least 0.039 eV higher than another geometry on the same side of the energy maximum, so the barrier from this end point is underestimated.", "gap_may_close": "The band gap may be spurious or overestimated because this calculation uses exact exchange with too few k-points.", "neb_electronic_states": "The barrier may be based on energies from two different electronic states."}, "run_times": ["a first look at one charge, with several r²SCAN relaxations side by side, in our DFT code (73 atoms): 275 s on 16 vCPUs (AMD EPYC).", "a stretch of the search, which is many r²SCAN relaxations and elastic bands, in our DFT code, 5 runs (73 to 271 atoms): 3,133 to 7,104 s each on 16 vCPUs (AMD EPYC).", "r²SCAN single point, in our DFT code, 2 runs (73 atoms): 12 to 13 s each on 16 vCPUs (AMD EPYC).", "r²SCAN single point, at the higher cutoff and on the finer mesh, in our DFT code, 4 runs (271 atoms): 286 to 400 s each on 16 vCPUs (AMD EPYC).", "relaxations in r²SCAN and then in HSE06, in our DFT code (73 atoms): 75 s on 16 vCPUs (AMD EPYC).", "elastic bands in r²SCAN and then in HSE06, with their ends' relaxations, in our DFT code, 3 runs (73 atoms): 335 to 606 s each on 16 vCPUs (AMD EPYC).", "HSE06 single point, in our DFT code (73 atoms): 52 s on 16 vCPUs (AMD EPYC).", "r²SCAN single points that test a closed shell against spin-polarised states, in our DFT code (271 atoms): 771 s on 16 vCPUs (AMD EPYC).", "r²SCAN and HSE06 single points that test a closed shell against spin-polarised states, in our DFT code, 2 runs (73 atoms): 162 to 288 s each on 16 vCPUs (AMD EPYC)."]}